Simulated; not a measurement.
{"formula": "SnO2", "crystal": "SnO2", "space_group": "P4_2/mnm", "property": "how much a point defect lowers the lattice thermal conductivity", "of": {"defect": "Fe on Sn's site", "site": "2a (0, 0, 0)", "charge": 1, "unpaired_electrons": 3, "guest's_distance_from_that_site_in_r²SCAN_Å": 0.0, "masses_amu": {"Fe": 55.8, "Sn": 118.7}, "1e20_per_cm3_as_percent_of_the_atoms": 0.12}, "series": ["Defects on Sn's site in SnO2, at a charge of +1, as scatterers of heat", "Fe on Sn's site in SnO2, at each charge, as a scatterer of heat", "Fe on Sn's site in different crystals, at a charge of +1, as a scatterer of heat"], "method": {"programs": "VASP 6.6.1 for the forces, phono3py 4.13 for three-phonon scattering and the Boltzmann equation, FourPhonon 1.3 for four-phonon scattering, and our own scripts for the sum over the three lowest branches, isotope scattering (by Tamura's formula), relaxations, force constants and T-matrix", "steps": ["The defect's spin and starting structure were taken from a separate search of ours in VASP, among several structures.", "It was relaxed in r²SCAN in supercells of 72 and 192 sites, and from r²SCAN's structure in HSE06 and in PBEsol in 72, each at that method's own lattice constants, in a uniform background charge, with its spin held. Its distances and stretching constants are given for the large supercell in r²SCAN, and for the small one in the other two. ", "In each of those, force constants were calculated for the guest and its first neighbours, and for any far-moved or spin-bearing atoms and their neighbours, by moves of ±0.02 Å, with symmetry used for equivalent atoms. In r²SCAN's small supercell that was done for the nearest 9 atoms, out to about the second neighbours, and every method takes the outer ones' part from there. HSE06 and PBEsol take the change from the small supercell to the large one from r²SCAN. Further out, to about 9 Å, the change in the force constants comes from the defect's strain and the pure crystal's third-order constants.", "Each phonon's rate of scattering is the T-matrix's, which holds to all orders for one defect in an endless crystal (after Mingo and others, 2010). It's averaged over the defect's orientations, multiplied by the concentration, and added to the phonon's other rates. A rate that is given for a frequency is a weighted mean over the phonons within about 12% of it, each scaled to it as the fourth power (or within about 20% and as the square, for the pure crystal's). So near a sharp resonance it can be far from the rate at that very frequency. Mass and bonds interfere, so their separate parts don't add up to the whole. A resonance here is a frequency at which one scattering channel's phase shift rises through an odd multiple of π/2, where that channel scatters as strongly as it can. It may be sharp or very broad, and is counted only if the shift goes on by at least 0.1π before it falls back. The shifts are found with the crystal's spectrum smoothed over about 0.2% of its highest frequency, so a resonance that needs a sharper feature of that spectrum, such as a flat band's edge, isn't counted. In 200 tests on coarser grids of frequencies and wavevectors, 96% gave the same result within 3%. In the others the lowest resonance moved by up to 60%, or was found on only one grid.", "The pure crystal was relaxed in each method, at 0 K and with no thermal expansion. HSE06's was relaxed in r²SCAN with the hybrid's change in the forces and stress added, as found in a supercell of 72 atoms.", "Its harmonic force constants come from moving each atom by ±0.02 Å, in r²SCAN in a supercell of 192 atoms. HSE06's and PBEsol's are those, plus the method's own difference from r²SCAN in 72 atoms. Each supercell has one k-point, away from Γ, and a cutoff of 420 eV. The dipoles' long-range part has VASP's Born charges in PBEsol, and the electronic permittivity in r²SCAN from our DFT code. It's multiplied by 1.06 in HSE06 and 0.89 in PBEsol, as fitted to their distant force constants.", "Its third- and fourth-order constants were fitted to the forces in small, randomly shaken supercells, in r²SCAN and in PBEsol. HSE06 has no fit of its own. It takes r²SCAN's, with the third order multiplied by 1.00, the ratio of the two methods' cubic forces in one shaken supercell.", "The conductivity is the lattice's alone, with three-phonon, four-phonon and natural isotope scattering, and is a mean over directions unless one is named. Relaxation times were summed over a mesh of 7,225 wavevectors, except in the three lowest branches, which our own script summed over 6,000 distinct ones that crowd towards Γ. There the three- and four-phonon rates are interpolated, with the three-phonon ones near Γ calculated on meshes two and four times as fine. For longer waves than were calculated, both are taken to fall as the square of the frequency. What the full solution of the Boltzmann equation adds to the relaxation times' result was taken from a mesh of 1,053 wavevectors, and the tunnelling between branches was added."], "known_error": "This method missed our pass mark against measurements at 300 K. For 11 impurities that give few free carriers, r²SCAN's added thermal resistivity is typically off by a factor of 1.6, either way, where the mark was 1.5. The worst three are off by 2.5 to 3, and the conductivity itself typically by 22%. Of 21 pairs of their samples that differ clearly, 15 are in the right order. A twelfth impurity gave no result. No oxide is in that check. It's much worse for dopants that give free carriers. For five in Si, 3C-SiC and GaN, the measured added resistivity is typically four times r²SCAN's, and can be far more, probably because the carriers' own scattering is left out. So these values aren't those of a crystal with that many free carriers. The change in the force constants is cut off beyond the nearest atoms, in every method alike. Against r²SCAN's own forces for a frozen sound wave, on ten dopants, that put the bonds' part of the scattering off by about 10% in the middle of the acoustic band, and by a typical factor of 1.5 (2.7 at worst) at the lowest frequencies tested, either way. Against published calculations of 12 defects, r²SCAN's added resistivity is within 40% for nine. For three shallow dopants it's about two to four times smaller than theirs, which we haven't explained."}, "results": {"r²SCAN": {"mean_conductivity_at_300_K_without_free_carriers_W_per_m_K": {"pure": 47.4, "1e17 per cm³": 47.4, "1e18 per cm³": 47.3, "1e19 per cm³": 46.1, "1e20 per cm³": 38.2, "1e21 per cm³": 20.7}, "defects_per_cm3_that_lower_it_by": {"a tenth": 4.2e+19, "half": 6.6e+20}, "with_1e20_defects_per_cm3": {"fall_at_300_K_percent": 19, "added_thermal_resistivity_at_300_K_m_K_per_kW": 5.1, "conductivity_at_300_K_with_part_of_the_scattering_W_per_m_K": {"the change of mass alone": 42.9, "the change of the bonds alone": 39.5}, "other_conductivities_W_per_m_K": {"across c, at 300 K": {"pure": 41.5, "with_defects": 34.0}, "along c, at 300 K": {"pure": 59.2, "with_defects": 46.5}, "at 200 K": {"pure": 80.8, "with_defects": 58.5}, "at 400 K": {"pure": 33.2, "with_defects": 28.3}, "at 600 K": {"pure": 20.8, "with_defects": 18.7}, "with boundaries that limit free paths to 20 nm, at 300 K": {"pure": 12.1, "with_defects": 10.4}, "with boundaries that limit free paths to 100 nm, at 300 K": {"pure": 23.9, "with_defects": 19.0}, "with boundaries that limit free paths to 1000 nm, at 300 K": {"pure": 37.8, "with_defects": 29.4}}, "below_which_half_of_the_heat_is_carried_by_relaxation_times_at_300_K": {"frequency_THz": {"pure": 3.1}, "free_path_nm": {"pure": 80}}, "mean_scattering_rates_of_phonons_at_300_K_per_ns": {"1.5 THz": {"by_the_defects": 0.56, "by_their_mass_alone": 0.21, "by_their_bonds_alone": 0.33, "in_the_pure_crystal": 15}, "2 THz": {"by_the_defects": 2.0, "by_their_mass_alone": 0.72, "by_their_bonds_alone": 1.2, "in_the_pure_crystal": 26}, "3 THz": {"by_the_defects": 27, "by_their_mass_alone": 4.6, "by_their_bonds_alone": 25, "in_the_pure_crystal": 52}, "4 THz": {"by_the_defects": 52, "by_their_mass_alone": 22, "by_their_bonds_alone": 48, "in_the_pure_crystal": 90}, "6 THz": {"by_the_defects": 77, "by_their_mass_alone": 42, "by_their_bonds_alone": 57, "in_the_pure_crystal": 170}, "8 THz": {"by_the_defects": 100, "by_their_mass_alone": 36, "by_their_bonds_alone": 97, "in_the_pure_crystal": 230}}}, "lowest_resonance": {"frequency_THz": 6.1}, "the_guest's_neighbours": [{"to": "4 O", "distance_Å": 1.89, "stretching_constant_eV_per_Å2": 4.3}, {"to": "2 O", "distance_Å": 1.93, "stretching_constant_eV_per_Å2": 2.3}], "Sn's_neighbours_in_the_pure_crystal": [{"to": "6 O", "distance_Å": 2.07, "stretching_constant_eV_per_Å2": 7.8}], "principal_stiffnesses_against_moving_that_atom_alone_eV_per_Å2": {"Fe": [19.1, 20.9, 29.1], "Sn in the pure crystal": [20.3, 25.1, 33.6]}}, "HSE06": {"mean_conductivity_at_300_K_without_free_carriers_W_per_m_K": {"pure": 47.9, "1e17 per cm³": 47.9, "1e18 per cm³": 47.8, "1e19 per cm³": 46.5, "1e20 per cm³": 38.3, "1e21 per cm³": 20.5}, "defects_per_cm3_that_lower_it_by": {"a tenth": 4e+19, "half": 6.4e+20}, "with_1e20_defects_per_cm3": {"fall_at_300_K_percent": 20, "added_thermal_resistivity_at_300_K_m_K_per_kW": 5.2, "conductivity_at_300_K_with_part_of_the_scattering_W_per_m_K": {"the change of mass alone": 43.6, "the change of the bonds alone": 39.7}, "other_conductivities_W_per_m_K": {"across c, at 300 K": {"pure": 41.7, "with_defects": 34.0}, "along c, at 300 K": {"pure": 60.4, "with_defects": 47.0}, "at 200 K": {"pure": 82.1, "with_defects": 58.7}, "at 400 K": {"pure": 33.6, "with_defects": 28.5}, "at 600 K": {"pure": 21.0, "with_defects": 18.9}, "with boundaries that limit free paths to 20 nm, at 300 K": {"pure": 12.4, "with_defects": 10.6}, "with boundaries that limit free paths to 100 nm, at 300 K": {"pure": 24.1, "with_defects": 19.0}, "with boundaries that limit free paths to 1000 nm, at 300 K": {"pure": 38.1, "with_defects": 29.5}}, "below_which_half_of_the_heat_is_carried_by_relaxation_times_at_300_K": {"frequency_THz": {"pure": 3.1}, "free_path_nm": {"pure": 83}}, "mean_scattering_rates_of_phonons_at_300_K_per_ns": {"1.5 THz": {"by_the_defects": 0.6, "by_their_mass_alone": 0.21, "by_their_bonds_alone": 0.36, "in_the_pure_crystal": 14}, "2 THz": {"by_the_defects": 2.1, "by_their_mass_alone": 0.71, "by_their_bonds_alone": 1.3, "in_the_pure_crystal": 25}, "3 THz": {"by_the_defects": 29, "by_their_mass_alone": 4.4, "by_their_bonds_alone": 25, "in_the_pure_crystal": 51}, "4 THz": {"by_the_defects": 62, "by_their_mass_alone": 21, "by_their_bonds_alone": 52, "in_the_pure_crystal": 90}, "6 THz": {"by_the_defects": 79, "by_their_mass_alone": 42, "by_their_bonds_alone": 61, "in_the_pure_crystal": 170}, "8 THz": {"by_the_defects": 96, "by_their_mass_alone": 31, "by_their_bonds_alone": 91, "in_the_pure_crystal": 220}}}, "lowest_resonance": {"frequency_THz": 4.7}, "the_guest's_neighbours": [{"to": "4 O", "distance_Å": 1.9, "stretching_constant_eV_per_Å2": 3.8}, {"to": "2 O", "distance_Å": 1.93, "stretching_constant_eV_per_Å2": 2.0}], "Sn's_neighbours_in_the_pure_crystal": [{"to": "6 O", "distance_Å": 2.06, "stretching_constant_eV_per_Å2": 7.6}], "principal_stiffnesses_against_moving_that_atom_alone_eV_per_Å2": {"Fe": [17.9, 19.9, 27.3], "Sn in the pure crystal": [20.4, 24.5, 33.9]}}, "PBEsol": {"mean_conductivity_at_300_K_without_free_carriers_W_per_m_K": {"pure": 38.6, "1e17 per cm³": 38.6, "1e18 per cm³": 38.5, "1e19 per cm³": 37.5, "1e20 per cm³": 30.9, "1e21 per cm³": 16.7}, "defects_per_cm3_that_lower_it_by": {"a tenth": 4e+19, "half": 6.5e+20}, "with_1e20_defects_per_cm3": {"fall_at_300_K_percent": 20, "added_thermal_resistivity_at_300_K_m_K_per_kW": 6.5, "conductivity_at_300_K_with_part_of_the_scattering_W_per_m_K": {"the change of mass alone": 35.3, "the change of the bonds alone": 31.9}, "other_conductivities_W_per_m_K": {"across c, at 300 K": {"pure": 33.7, "with_defects": 27.5}, "along c, at 300 K": {"pure": 48.3, "with_defects": 37.6}, "at 200 K": {"pure": 65.4, "with_defects": 46.8}, "at 400 K": {"pure": 27.1, "with_defects": 23.0}, "at 600 K": {"pure": 16.9, "with_defects": 15.2}, "with boundaries that limit free paths to 20 nm, at 300 K": {"pure": 10.9, "with_defects": 9.31}, "with boundaries that limit free paths to 100 nm, at 300 K": {"pure": 20.7, "with_defects": 16.3}, "with boundaries that limit free paths to 1000 nm, at 300 K": {"pure": 31.4, "with_defects": 24.3}}, "below_which_half_of_the_heat_is_carried_by_relaxation_times_at_300_K": {"frequency_THz": {"pure": 3.0}, "free_path_nm": {"pure": 68}}, "mean_scattering_rates_of_phonons_at_300_K_per_ns": {"1.5 THz": {"by_the_defects": 0.74, "by_their_mass_alone": 0.25, "by_their_bonds_alone": 0.46, "in_the_pure_crystal": 19}, "2 THz": {"by_the_defects": 3.0, "by_their_mass_alone": 0.89, "by_their_bonds_alone": 2.0, "in_the_pure_crystal": 33}, "3 THz": {"by_the_defects": 46, "by_their_mass_alone": 6.9, "by_their_bonds_alone": 47, "in_the_pure_crystal": 65}, "4 THz": {"by_the_defects": 44, "by_their_mass_alone": 27, "by_their_bonds_alone": 42, "in_the_pure_crystal": 110}, "6 THz": {"by_the_defects": 78, "by_their_mass_alone": 31, "by_their_bonds_alone": 63, "in_the_pure_crystal": 170}, "8 THz": {"by_the_defects": 130, "by_their_mass_alone": 55, "by_their_bonds_alone": 110, "in_the_pure_crystal": 310}}}, "lowest_resonance": {"frequency_THz": 4.4}, "the_guest's_neighbours": [{"to": "4 O", "distance_Å": 1.88, "stretching_constant_eV_per_Å2": 4.0}, {"to": "2 O", "distance_Å": 1.94, "stretching_constant_eV_per_Å2": 2.0}], "Sn's_neighbours_in_the_pure_crystal": [{"to": "6 O", "distance_Å": 2.07, "stretching_constant_eV_per_Å2": 7.3}], "principal_stiffnesses_against_moving_that_atom_alone_eV_per_Å2": {"Fe": [18.3, 20.4, 29.2], "Sn in the pure crystal": [18.6, 22.7, 31.2]}}}, "agreement": "At 300 K, 1e20 of these defects per cm³ lower the mean conductivity by 19% in r²SCAN, 20% in HSE06 and 20% in PBEsol. So the methods roughly agree on the added resistivity, whose largest value is 1.27 times the smallest. Beside that of the Sn that it replaces, the guest's mean stiffness is 13% lower in r²SCAN, 17% lower in HSE06 and 6% lower in PBEsol. In every method the change of the bonds alone scatters more than that of mass. The lowest resonance is at 6.1 THz in r²SCAN, 4.7 THz in HSE06 and 4.4 THz in PBEsol.", "structure": {"host": {"cell_in_Å": {"r²SCAN": {"a": 4.765, "c": 3.207}, "HSE06": {"a": 4.756, "c": 3.194}, "PBEsol": {"a": 4.772, "c": 3.216}}, "sites_in_r²SCAN": [["Sn", "2a", 0.0, 0.0, 0.0], ["O", "4f", 0.3058, 0.3058, 0.0]], "starting_structure": "a measured one from the Crystallography Open Database"}, "the_guest's_place_in_r²SCAN_as_fractions_of_the_cell": [0.0, 0.0, 0.0], "nearby_atoms_in_r²SCAN_in_Å_from_the_guest_with_x_along_a_and_y_in_the_plane_of_a_and_b": [["Fe", 0.0, 0.0, 0.0], ["O", 0.87, -0.87, 1.43], ["O", -0.87, 0.87, 1.44], ["O", 0.87, -0.87, -1.44], ["O", -0.87, 0.87, -1.43], ["O", 1.37, 1.37, 0.0], ["O", -1.37, -1.37, 0.0], ["Sn", 0.0, 0.0, 3.16], ["Sn", 0.0, 0.0, -3.16]]}, "notes": {"on all the methods": ["These values are for this defect alone, spread at random, with no clusters or precipitates. The higher concentrations may be far more than the crystal can dissolve.", "A charged defect comes with free carriers or with other defects that balance its charge, and their own scattering is left out, as is any heat that carriers conduct. For a shallow dopant, the free carriers can scatter more than the dopant does.", "The charge's pull on the ions is included only within the supercell. In 16 tests in r²SCAN, carrying it on to 11 Å by Coulomb's law typically raised the added resistivity by about 10% (from −4 to +21%), so it's probably a little low here, unless other charges screen that pull. The rates at the lowest frequencies typically rose by half, and at most nearly threefold, while some others fell. In 56 more tests it moved the lowest resonance by over 10% in about a tenth, and at most by a factor of two.", "Scattering by the defect's spin, or by its hopping between equivalent distortions, is left out.", "Spin–orbit coupling is left out.", "In r²SCAN, the added resistivity at 1e20 per cm³ changes by 1.9% without the finest mesh of wavevectors, by relaxation times, and by 23% if the second neighbours' own force constants come from the strain alone. So the change in the bonds reaches far, and some of it probably lies beyond the atoms that were moved.", "The pure crystal's own force constants and scattering rates were calculated once beforehand, in 563 core-hours, which the runs below leave out.", "VASP prints its BRMIX warning once in a charged cell's first, rough run, since that starts from neutral atoms' density. That one is harmless."], "on PBEsol": ["Its highest filled level lies only 0.22 eV below the lowest empty one of that spin. The force constants are sensitive to that gap, and phonons may also scatter by exciting the electrons, which is left out."]}, "run_times": ["r²SCAN relaxation in VASP (72 atoms): 1,325 s on 16 vCPUs (AMD EPYC).", "r²SCAN force constants in VASP, 4 runs (72 atoms): 1,033 to 2,501 s each on 16 vCPUs (AMD EPYC, Intel Xeon).", "the change in the force constants, and the supercell's stability, 4 runs: 2 to 3 s each on 4 vCPUs (AMD EPYC, Intel Xeon).", "r²SCAN relaxation in VASP (192 atoms): 4,882 s on 32 vCPUs (AMD EPYC).", "r²SCAN force constants in VASP, 3 runs (192 atoms): 8,439 to 13,182 s each on 32 vCPUs (AMD EPYC, Intel Xeon).", "the T-matrix, and the Boltzmann equation in phono3py, 3 runs: 192 to 259 s each on 16 vCPUs (AMD EPYC, Intel Xeon).", "the scattering's phase shifts, for any resonances, 3 runs: 75 to 102 s each on 16 vCPUs (AMD EPYC).", "HSE06 relaxation in VASP (72 atoms): 1,676 s on 32 vCPUs (Intel Xeon).", "HSE06 single point, with the orbitals' phases, in VASP (72 atoms): 648 s on 32 vCPUs (AMD EPYC).", "HSE06 force constants in VASP, 3 runs (72 atoms): 2,821 to 3,440 s each on 32 vCPUs (AMD EPYC, Intel Xeon).", "PBEsol relaxation in VASP (72 atoms): 472 s on 16 vCPUs (Intel Xeon).", "PBEsol force constants in VASP (72 atoms): 2,158 s on 16 vCPUs (AMD EPYC)."]}